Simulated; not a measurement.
{"formula": "RbCeIn2Cl6", "space_group": "R3", "property": "orbital make-up of the electronic states", "method": {"name": "r²SCAN+U (U = 1 eV on Ce), with Löwdin's projections of the states", "program": "dft", "known_error": "We haven't tested it with a U on an f shell, and without a U another choice of orbitals often changes a share by 10 to 60% of itself, and typically moves a centre by 0.1 eV, or by 0.3 for an early metal's d and 0.7 for a metal's p."}, "notes": ["The DFT code projects the states on free atoms' orbitals, made orthogonal by Löwdin's method, and our own script averages over energy, so counts and shares are approximate.", "A shell's centre is the mean energy of the middle 80% of its filled states, over all its element's atoms, and its marks are the means around their 10% and 90% points. Its count includes its share of the bonds, so a formally empty shell has one too.", "Energies are from the valence-band top, and states are counted down to −12 eV, or −17 for Rb 4p, Ce 5d, In 5s, In 5p and Cl 3p. A shell may have gaps between its marks, so its centre is a mean and needn't be a level. Weight in a distant band can pull a mark far out, and the centre too.", "The U lowers the filled states of the shell that it acts on and raises the empty ones, so these figures depend on its size.", "The shares of the highest filled and the lowest empty state are means over any states that are degenerate with them. Those within 0.3 eV can differ, since a flatter band nearby can outweigh that state.", "The rest of the states lies in shells that aren't named, such as most elements' outer s, or in no orbital, as between the atoms. Most metals' empty p shells aren't projected on, so their neighbours' counts and shares take in part of that weight.", "The d shell of Ce is wide enough to take in part of the neighbours' states, so its weight in the filled states can be too high.", "These states are calculated without spin–orbit coupling, which would split Ce 4f, In 5p and Rb 4p.", "The remaining notes are on the crystal's structure and ground state.", "In our tests on UO₂, CeO₂ and CeF₃, the gap in r²SCAN+U was about 1 to 3 eV too narrow (against the measured gaps in Chen and Kaltsoyannis, J. Phys. Chem. C 126, 11426, 2022; Lukens et al., Chemical Science, 2023; and Itoh et al., Journal of Luminescence, 2009).", "r²SCAN+U can choose the wrong magnetic order, or give one to a crystal that really has none."], "caution": "The crystal's structure or ground state is in some doubt; see the notes after the results.", "values": {"filled_shells": {"Rb 4p": {"electrons_per_atom": 6.0, "centre_eV": -10.34, "lower_mark_eV": -10.4, "upper_mark_eV": -10.3}, "Ce 5d": {"electrons_per_atom": 1.5, "centre_eV": null, "lower_mark_eV": null, "upper_mark_eV": -2.6}, "Ce 4f": {"electrons_per_atom": 1.2, "centre_eV": -0.2, "lower_mark_eV": -2.3, "upper_mark_eV": 0.0}, "In 5s": {"electrons_per_atom": 1.9, "centre_eV": -2.46, "lower_mark_eV": -4.8, "upper_mark_eV": -0.8}, "In 5p": {"electrons_per_atom": 0.7, "centre_eV": null, "lower_mark_eV": null, "upper_mark_eV": -1.9}, "Cl 3p": {"electrons_per_atom": 5.5, "centre_eV": -2.97, "lower_mark_eV": -3.9, "upper_mark_eV": -2.2}}, "shares_within_0.3_eV_of_the_valence_band_top_percent": {"Ce 4f": 99}, "shares_within_0.3_eV_of_the_conduction_band_bottom_percent": {"Ce 4f": 96, "Cl 3p": 3, "the rest": 1}, "shares_of_the_highest_filled_state_percent": {"Ce 4f": 99, "Cl 3p": 1}, "shares_of_the_lowest_empty_state_percent": {"Ce 4f": 96, "Cl 3p": 3, "the rest": 1}, "other_spins_edge_below_the_valence_band_top_eV": 0.67, "other_spins_edge_above_the_conduction_band_bottom_eV": 0.82, "top_and_bottom_have_opposite_spins": false}, "structure": {"cell": {"a": 8.03, "c": 19.168}, "sites": [["Rb", "3a", 0, 0, 0], ["Ce", "3a", 0, 0, 0.4839], ["In", "3a", 0, 0, 0.271], ["In", "3a", 0, 0, 0.7797], ["Cl", "9b", 0.0043, 0.2618, 0.3864], ["Cl", "9b", 0.0045, 0.6011, 0.2192]], "relaxed_in": "r²SCAN+U (U = 1 eV on Ce)", "starting_structure": "a calculated one from the Alexandria database"}, "ground_state": {"method": "r²SCAN+U", "program": "dft", "energy_above_hull_meV_per_atom": 54, "magnetic_order": "ferromagnetic", "kind_of_order_is_decided_in_this_method": false}, "notes_on_the_results": {"notes": ["Part of Ce 5d lies far down, among the s bands, which pull its lower mark down to −15.2 eV, and can pull its centre too, which comes out at −5.00 eV, so neither is given as a value.", "Part of In 5p lies far down, among the s bands, which pull its lower mark down to −15.0 eV, and can pull its centre too, which comes out at −4.72 eV, so neither is given as a value.", "The highest energy at which Rb 4p holds most of the states is −10.30 eV, and the next band begins 5.30 eV above that.", "The remaining notes are on the crystal's structure and ground state.", "The magnetic order is undecided, since the lowest states are too close to rank with confidence. The spins lie 7.9 Å or more apart and hardly couple, so they would be paramagnetic at all but the lowest temperatures.", "The electrons with a U may settle in several states, and this is the lowest that a search found in this cell."]}, "run_times": {"this_property": ["r²SCAN+U single point with density of states (10 atoms, 4×4×4 k-mesh, 9×9×9 k-mesh for the density of states, spin-polarised): 97 s on 16 vCPUs (Intel Xeon)."]}}